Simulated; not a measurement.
{"formula": "Na2Ni3O5", "space_group": "P-1", "property": "magnetic ground state among collinear orders", "method": {"name": "r²SCAN+U (U = 2.4 eV on Ni)", "program": "dft", "known_error": "On oxides and halides with a U in our tests, it told rightly whether a magnet has a net moment or is an antiferromagnet in 158 of 184, missed measured ordered moments by 0.3 μB on average, and gave an order to 10 of 11 that really have none. Its competing phases and elements may have used any of our builds. Put on one zero, their energies agreed within 0.13 meV per atom in nine of ten, but about one magnetic run in fifty ended in another state."}, "notes": ["The moments are spins alone, and a site's is that within a sphere whose radius is about 0.4 of its atom's shortest bond.", "A label such as Ni1 counts that element's sites, in the structure's order.", "In our tests on oxides of divalent Mn or Ni, the gap in r²SCAN with a U was mostly too narrow, by up to 1.8 eV."], "caution": "Some of these results are doubtful; see the notes after them.", "structure": {"cell": {"a": 5.122, "b": 6.047, "c": 6.863, "alpha": 104.85, "beta": 98.79, "gamma": 106.1}, "sites": [["Na", "2i", 0.2074, 0.4042, 0.4087], ["Na", "2i", 0.3991, 0.8006, 0.7955], ["Ni", "1a", 0, 0, 0], ["Ni", "1c", 0, 0.5, 0], ["Ni", "2i", 0.2035, 0.9004, 0.3944], ["Ni", "2i", 0.3988, 0.297, 0.8054], ["O", "2i", 0.0699, 0.4179, 0.7288], ["O", "2i", 0.0765, 0.975, 0.6986], ["O", "2i", 0.2664, 0.8156, 0.0917], ["O", "2i", 0.2761, 0.3658, 0.0812], ["O", "2i", 0.4943, 0.2092, 0.5186]], "relaxed_in": "r²SCAN+U (U = 2.4 eV on Ni)", "starting_structure": "a calculated one from the Materials Project"}, "values": {"magnetic_order": "antiferromagnetic", "kind_of_order_is_decided_in_this_method": true, "net_moment_μB_per_formula_unit": 0.0, "site_moments_μB": {"Ni1": [1.64, -1.64], "Ni2": [0.07, -0.07], "Ni3": [1.02, -1.02], "Ni4": [1.67, -1.67], "O3": [0.09, -0.09], "O4": [0.06, -0.06], "O5": [0.15, -0.15]}, "list_of_orders": [{"order": "the ground state's order (spins opposed in none of the Ni3–Ni3 pairs at 2.91 Å, none of the Ni3–Ni4 pairs at 2.94 Å, all of the Ni4–Ni4 pairs at 2.94 Å, all of the Ni3–Ni4 pairs at 2.98 Å, none of the Ni1–Ni3 pairs at 3.01 Å, all of the Ni1–Ni4 pairs at 4.20 Å, all at 4.24 Å and all of the Ni1–Ni3 pairs at 4.39 Å)", "energy_meV_per_magnetic_atom": -42}, {"order": "spins opposed in all of the Ni3–Ni3 pairs at 2.91 Å, all of the Ni3–Ni4 pairs at 2.94 Å, all of the Ni4–Ni4 pairs at 2.94 Å, none of the Ni3–Ni4 pairs at 2.98 Å, all of the Ni1–Ni3 pairs at 3.01 Å, all of the Ni1–Ni4 pairs at 4.20 Å, all at 4.24 Å and all of the Ni1–Ni3 pairs at 4.39 Å", "energy_meV_per_magnetic_atom": -40}, {"order": "spins opposed in all of the Ni3–Ni3 pairs at 2.91 Å, all of the Ni3–Ni4 pairs at 2.94 Å, none of the Ni4–Ni4 pairs at 2.94 Å, all of the Ni3–Ni4 pairs at 2.98 Å, none of the Ni1–Ni3 pairs at 3.01 Å, all of the Ni1–Ni4 pairs at 4.20 Å, all at 4.24 Å and all of the Ni1–Ni3 pairs at 4.39 Å", "energy_meV_per_magnetic_atom": -40}, {"order": "parallel spins", "energy_meV_per_magnetic_atom": 0}]}, "ground_state": {"method": "r²SCAN+U", "program": "dft", "energy_above_hull_meV_per_atom": 11}, "notes_on_the_results": {"notes": ["By their coarse meshes of k-points, the list's energies can be several meV off.", "Spins are parallel out to 2.92 Å, and opposed in all of the Ni4–Ni4 pairs at 2.94 Å and in none of the Ni3–Ni4 pairs at 2.94 Å. The pairs that O bridges at over 140° are Ni–O–Ni at 4.19 to 4.37 Å (168 to 169°), all opposed.", "This is the lowest state found from 39 collinear starts. The list's distances and energies, per magnetic atom, are from rougher runs with fewer k-points, on the structure relaxed from parallel spins. With the two compared states relaxed and with the full k-points, this state lies 42 meV per magnetic atom below parallel spins. The list leaves out further states, from −40 up. The atoms that count as magnetic here are 5/6 of the Ni.", "The electrons with a U may settle in several states, and this is the lowest that a search found in this cell."]}}